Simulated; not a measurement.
{"formula": "MgS", "space_group": "R3m", "property": "Seebeck coefficient against doping and temperature", "of": {"carriers": "electrons"}, "method": {"name": "Boltzmann equation at a constant relaxation time, on r²SCAN's bands with spin–orbit coupling", "program": "The DFT code and BoltzTraP2 26.3.1", "known_error": "In our only tests with gaps over 1 eV in r²SCAN, on three oxides and TiCoSb, whose gaps reach 2.2 eV, it fell short of all 14 measured coefficients, typically by a third. Our checks add no k-points between the lines that a note describes, so a value can occasionally be off by several times what they show, above all where many bands cross near an edge, as in a supercell."}, "notes": ["Each mass is that of one parabolic band with as many electrons and the same conductivity or Seebeck coefficient.", "The values without an axis are for grains of all orientations side by side.", "While one sign of carrier conducts, the coefficient depends on how the relaxation time changes with energy, and not on its length. The second set of values has scattering in proportion to the density of states, which in doped crystals missed measurements by more, nearly always falling short, and sometimes had the wrong sign.", "Doping only moves the Fermi level in the static crystal's bands, which is crude at 10²¹ per cm³. Phonon drag and polarons are left out, and whether the crystal can be so doped or so heated isn't calculated.", "The remaining notes are on the crystal's structure and ground state.", "The gap in r²SCAN is typically 20 to 30% too narrow, by our tests."], "caution": "Some of these results are doubtful; see the notes after them.", "structure": {"cell": {"a": 4.011, "c": 58.633}, "sites": [["Mg", "3a", 0, 0, 0], ["Mg", "3a", 0, 0, 0.111], ["Mg", "3a", 0, 0, 0.222], ["Mg", "3a", 0, 0, 0.389], ["Mg", "3a", 0, 0, 0.611], ["Mg", "3a", 0, 0, 0.8334], ["S", "3a", 0, 0, 0.0419], ["S", "3a", 0, 0, 0.1529], ["S", "3a", 0, 0, 0.2639], ["S", "3a", 0, 0, 0.4308], ["S", "3a", 0, 0, 0.6529], ["S", "3a", 0, 0, 0.8751]], "relaxed_in": "r²SCAN", "starting_structure": "a calculated one from the Alexandria database"}, "values": {"net_doping_per_cm3": [1e+18, 1e+19, 1e+20, 1e+21], "seebeck_coefficient_microvolt_per_K": {"300 K": [-330, -149, -41, null], "600 K": [-423, -232, -97, null], "900 K": [-494, -302, -154, null]}, "seebeck_coefficient_with_scattering_by_density_of_states_microvolt_per_K": {"300 K": [-285, -111, -10, null], "600 K": [-370, -180, -23, null], "900 K": [-419, -225, -52, null]}, "seebeck_coefficient_by_axis_microvolt_per_K": {"a": {"300 K": [-330, -149, -44, null], "600 K": [-425, -234, -106, null], "900 K": [-502, -310, -166, null]}, "c": {"300 K": [-330, -149, -32, null], "600 K": [-418, -226, -77, null], "900 K": [-478, -283, -123, null]}}, "conductivity_over_relaxation_time_1e18_per_ohm_m_s": {"300 K": [0.099, 0.97, 8.6, null], "600 K": [0.094, 0.93, 8.0, null], "900 K": [0.086, 0.85, 7.4, null]}, "conductivity_over_relaxation_time_by_axis_1e18_per_ohm_m_s": {"a": {"300 K": [0.098, 0.97, 8.7, null], "600 K": [0.094, 0.93, 8.4, null], "900 K": [0.088, 0.87, 7.9, null]}, "c": {"300 K": [0.099, 0.97, 8.3, null], "600 K": [0.093, 0.92, 7.3, null], "900 K": [0.082, 0.8, 6.3, null]}}, "fermi_level_above_the_conduction_band_bottom_eV": {"300 K": [-0.03, 0.05, 0.26, null], "600 K": [-0.12, 0.01, 0.23, null], "900 K": [-0.24, -0.05, 0.19, null]}, "conductivity_mass_in_electron_masses": {"300 K": [0.29, 0.29, 0.33, null], "600 K": [0.3, 0.3, 0.35, null], "900 K": [0.33, 0.33, 0.38, null]}, "seebeck_mass_in_electron_masses": {"300 K": [0.28, 0.28, 0.29, null], "600 K": [0.29, 0.29, 0.37, null], "900 K": [0.34, 0.34, 0.45, null]}, "highest_power_factor_over_relaxation_time_1e10_W_per_m_K2_s": {"300 K": 5.6, "600 K": 16, "900 K": 31}, "doping_at_that_power_factor_per_cm3": {"300 K": 4e+20, "600 K": 5e+20, "900 K": 6e+20}, "seebeck_coefficient_at_that_power_factor_microvolt_per_K": {"300 K": -49, "600 K": -77, "900 K": -96}, "with_a_coefficient_of_at_least_100_microvolt_per_K": {"highest_power_factor_over_relaxation_time_1e10_W_per_m_K2_s": {"300 K": 2.2, "600 K": 7.2, "900 K": 30}, "doping_at_that_power_factor_per_cm3": {"300 K": 1e+19, "600 K": 9e+19, "900 K": 6e+20}, "seebeck_coefficient_at_that_power_factor_microvolt_per_K": {"300 K": -131, "600 K": -101, "900 K": -100}}, "gap_of_these_bands_eV": 4.12}, "ground_state": {"method": "r²SCAN", "program": "dft", "energy_above_hull_meV_per_atom": 29, "magnetic_order": "none"}, "notes_on_the_results": {"notes": ["The bands have a gap of 4.12 eV, against a gap of 4.14 eV without spin–orbit coupling.", "The sums count the calculated bands' states within 1.2 eV of the band edges, with BoltzTraP2's limit on the Fermi function's argument (fd._FD_XMAX) set to 60. For the second set, our script finds the mean squared velocity at each energy in bins of 0.005 meV, on up to eight randomly shifted k-meshes.", "BoltzTraP2 interpolated the bands from 572 k-points that symmetry leaves distinct, and misses further points near the edges by about 1 meV. The crystal's lattice planes lie up to 19.5 Å apart, so each k-point near a band edge was put on a line of 16 across the zone, at right angles to those planes. As a check, the sums were repeated with lines of half as many, and with a Fourier series that is smoother from one line to the next, each time with other random shifts. That changes the given tables of Seebeck coefficients and conductivities by 2% or less, with a coefficient's size taken as at least 86 μV/K and at most 500.", "A null Seebeck coefficient at one doping is where the Fermi level would lie over 0.5 eV beyond the gap, which wasn't calculated.", "The highest power factor is sought among the dopings of 10¹⁷ to 10²¹ per cm³ that give the coefficient the carriers' own sign, and leave the Fermi level within 0.5 eV of the gap. At 300, 600 and 900 K its coefficient is under 100 μV/K in size, so the carriers' own conduction of heat would leave a poor thermoelectric.", "The remaining notes are on the crystal's structure and ground state.", "The crystal lies 29 meV per atom above another structure of this formula, a measured one (COD 9008672) in space group Fm-3m."]}, "run_times": {"this_property": ["r²SCAN+SOC single point with band energies, 3 runs (12 atoms, 49 k-points): from 9 s (bands at 15 k-points) to 21 s (bands at 24 k-points) on 16 vCPUs, summing to 50 s.", "r²SCAN+SOC single point with band energies, 3 runs (12 atoms, 49 k-points): from 42 s (bands at 172 k-points) to 60 s (bands at 171 k-points) on 16 vCPUs, summing to 2.5 min.", "BoltzTraP2, band interpolation and Boltzmann transport, 3 runs (12 atoms, 36 bands): from 29 s (292 irreducible k-points) to 2.1 min (572 irreducible k-points) on 4 vCPUs (AMD EPYC), summing to 3.8 min.", "Together these used 68 vCPU-minutes."]}}